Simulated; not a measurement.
{"formula": "LiIO3", "space_group": "Pna2_1", "property": "spontaneous polarisation and its reversal", "method": {"name": "r²SCAN, with a search for a non-polar structure from which the Berry phase could be followed, at 0 K", "program": "The DFT code, with our own scripts for that search", "known_error": "In our tests on eight crystals a second program repeated the reference's energy within about 4 meV per atom, but those references all had sound paths to their crystals, and lay less than 200 meV per atom above them."}, "notes": ["The reference was relaxed with its symmetry held, and is given with its own axes, origin and order of sites.", "Of five far references that were found, DFT was given only the two that a learned potential, PET-OMat, chose after relaxing each itself. No value here is the potential's.", "References were sought only in the crystal's primitive cell. An antipolar order that needs a larger cell wasn't tried, and could lie far lower, even below the crystal.", "The values leave out spin–orbit coupling.", "The remaining notes are on the crystal's structure and ground state.", "The gap in r²SCAN is typically 20 to 30% too narrow, by our tests."], "caution": "Some of these results are doubtful; see the notes after them.", "values": {"spontaneous_polarisation_μC_per_cm2": null, "switching_barrier_upper_bound_meV_per_atom": null, "polar_well_depth_upper_bound_meV_per_atom": null, "ideal_switching_field_upper_bound_MV_per_cm": null, "reference_energy_above_the_crystal_meV_per_atom": 425, "reference_structure": {"space_group": "Pnna", "cell": {"a": 7.967, "b": 5.478, "c": 6.934}, "sites": [["Li", "4d", 0.2153, 0.25, 0.25], ["I", "4d", 0.5808, 0.25, 0.25], ["O", "4c", 0.25, 0, 0.6211], ["O", "8e", 0.081, 0.5255, 0.3127]]}}, "structure": {"cell": {"a": 9.383, "b": 5.813, "c": 5.224}, "sites": [["Li", "4a", 0.0182, 0.0813, 0], ["I", "4a", 0.1808, 0.5727, 0.0411], ["O", "4a", 0.0763, 0.3515, 0.1978], ["O", "4a", 0.1225, 0.8249, 0.2139], ["O", "4a", 0.1522, 0.0274, 0.7043]], "relaxed_in": "r²SCAN", "starting_structure": "a calculated one from the Materials Project"}, "ground_state": {"method": "r²SCAN", "program": "dft", "energy_above_hull_meV_per_atom": 0, "magnetic_order": "none"}, "notes_on_the_results": {"notes": ["No polarisation or barrier is given. The reference is a non-polar structure halfway to the reversed crystal, but it has no gap, or one under 0.15 eV, in r²SCAN (whose gaps are usually too narrow). Each atom is taken straight to a nearby place of its kind in the reversed copy, so routes on which a group turns far, and most on which layers slide, aren't tried.", "Another reference, in space group Cmcm, lies 520 meV per atom above the crystal. It gives no polarisation, since it has no gap, or one under 0.15 eV, in r²SCAN (whose gaps are usually too narrow).", "The reference lies so high that it says little of how firmly the crystal is polar, and no depth is given for the polar well.", "The search went on to far references, which take a large shear, or a shift of over 1.2 Å for some atom or 0.56 Å as a root mean square. Their paths' values are printed only for comparison, since a real crystal may well not switch by so long a route.", "A far one, in space group Pnma, lies 37.7 meV per atom above the crystal. Its unrelaxed path's barrier is 406 meV per atom, and it carries 61.8 μC/cm².", "A far one, in space group P2/c, lies 499 meV per atom above the crystal. It gives no polarisation, since it has no gap, or one under 0.15 eV, in r²SCAN (whose gaps are usually too narrow)."]}, "run_times": {"this_property": ["r²SCAN relaxation, 11 runs (20 atoms): from 6 s (36 k-points, 2 steps) to 30 s (144 k-points, 8 steps) on 16 vCPUs (AMD EPYC), summing to 3.3 min.", "r²SCAN single point, 3 runs (20 atoms): from 14 s (320 k-points) to 21 s (336 k-points) on 16 vCPUs (AMD EPYC), summing to 50 s.", "r²SCAN single point (20 atoms, 120 k-points): 17 s on 4 vCPUs (AMD EPYC).", "The learned potential PET-OMat, screening of polarisation-switching paths (20 atoms, 5 paths): 53 s on 4 vCPUs (AMD EPYC).", "r²SCAN single point with band energies, 2 runs (20 atoms, 36 k-points): 9 s (bands at 32 k-points) and 11 s (bands at 74 k-points) on 16 vCPUs (AMD EPYC).", "r²SCAN single point with band energies (20 atoms, 36 k-points, bands at 12 k-points): 14 s on 4 vCPUs (AMD EPYC).", "r²SCAN single point with Berry-phase polarisation, 20 runs (20 atoms, 100 k-points): 20 to 31 s each on 4 vCPUs (AMD EPYC), summing to 9.0 min.", "Together these used 1.9 vCPU-hours."]}}